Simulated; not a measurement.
{"formula": "ScPaGeO6", "space_group": "P-31c", "property": "refractive index and optical absorption", "method": {"name": "r²SCAN by independent particles, moved to HSE06's gap, without excitons, local fields, phonons or spin–orbit coupling", "program": "dft", "known_error": "In our tests on 54 crystals with direct gaps over 1.2 eV, it missed the refractive index measured below the gap by 3% on average, while Abbe numbers were about a quarter too high, and absorption near the edge was often only half the measured."}, "notes": ["If p, d or f levels of Pa form a band edge, spin–orbit coupling mixes them, which can brighten a weak or forbidden transition, though not one that parity forbids. r²SCAN misplaces the f levels of Pa, so the transitions from or to them are unreliable.", "The onsets share the error of HSE06's gap. In our three tests on gaps that end in an empty f level, HSE06 without spin–orbit coupling lay 0 to 1.1 eV above the measured optical gap.", "Coordinates of k are in the reciprocal axes of the conventional cell.", "The remaining notes are on the crystal's structure and ground state.", "Few compounds of Pa have been made, so a missing competing phase is likelier than usual.", "Where empty 5f levels set the gap, that in r²SCAN can be far narrower than a hybrid functional's, and we haven't tested it against measurement.", "With spin–orbit coupling a gap in r²SCAN is usually too narrow, so it needn't be nearer the real one than the gap without."], "caution": "Some of these results are doubtful; see the notes after them.", "values": {"refractive_index_at_long_wavelengths": 2.03, "electronic_permittivity": 4.12, "refractive_index_at_589_nm": 2.07, "refractive_index_at_589_nm_by_polarisation": {"across c": 2.08, "along c": 2.06}, "birefringence_at_long_wavelengths": 0.022, "birefringence_at_589_nm": 0.022, "abbe_number": 37, "onset_of_direct_absorption_at_1_per_μm_eV": 4.79, "onset_above_band_gap_eV": 0.08, "onset_of_direct_absorption_at_10_per_μm_eV": 5.42, "direct_absorption_at_589_nm_per_μm": 0, "efficiency_of_an_ideal_solar_cell_0.5_μm_thick_by_direct_absorption_percent": 0.0}, "structure": {"cell": {"a": 5.135, "c": 9.487}, "sites": [["Sc", "2c", "1/3", "2/3", 0.25], ["Pa", "2b", 0, 0, 0], ["Ge", "2d", "2/3", "1/3", 0.25], ["O", "12i", 0.0285, 0.361, 0.6361]], "relaxed_in": "r²SCAN", "starting_structure": "a calculated one from the Alexandria database"}, "ground_state": {"method": "r²SCAN", "program": "dft", "energy_above_hull_meV_per_atom": 75, "magnetic_order": "none"}, "notes_on_the_results": {"notes": ["Every transition is moved up by 1.47 eV, which makes the least direct gap 4.76 eV, as in HSE06. The band gap in HSE06 is 4.71 eV, and without phonons nothing is absorbed between the two.", "The transition across r²SCAN's least direct gap, at a point near k = (0.25, 0, 0), is forbidden or nearly so: its Kane energy 2|p|²/m is under 0.01 eV. The first transition at that point whose mean Kane energy is 1 eV or more lies 2.77 eV higher.", "The polarisations' onsets lie close together: their spread, from where one reaches 1 per μm to where all do, is 0.07 eV.", "Up to 12 eV, the mean ε₂, smoothed by 0.1 eV, has peaks of 4.5 at 8.3 eV and 5.9 at 10.5 eV.", "Spin–orbit coupling, which is left out, narrows the least direct gap by 0.11 eV, and may move the onsets by as much."]}, "run_times": {"this_property": ["HSE06 single point with band energies (18 atoms, 32 k-points, bands at 2 k-points): 68 s on 16 vCPUs (Intel Xeon).", "r²SCAN single point with independent-particle optics (18 atoms, 75 k-points, 158 bands, k·p interpolation between the k-points): 79 s on 4 vCPUs (Intel Xeon).", "r²SCAN single point with independent-particle optics (18 atoms, 75 k-points, 1 k-point for the optics, 62 empty bands): 28 s on 4 vCPUs (Intel Xeon).", "Together these used 25 vCPU-minutes."]}}